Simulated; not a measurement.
{"fragment": "CH3CH(CH)CH3", "formula": "C4H8", "face": "CoAl(110)", "about": "Part of a network of reactions for the thermal atomic layer deposition of CoAl on itself. The slab was cut from the crystal at rev-vdW-DF2's lattice (a = 2.839 Å), and is 6.2 Å thick, with its lowest 50% of atoms held and Al and Co outermost. It's the face that NiAl and RhAl have lowest in rev-vdW-DF2, and its surface energy is 5% above that of CoAl's own lowest, (210), at the middle of the film's range of chemical potentials. In rev-vdW-DF2's tests of this slab with Cl, CO and an adatom, a finer k-mesh than the energies' moved an energy of adsorption by up to 0.02 eV (0.8%), a wider cell (where the site was the same) by 0.006 eV (0.3%), and more held layers by 0.04 eV (1.9%), where the percentages are of those energies' mean size. The clean slab has no moment in rev-vdW-DF2, but r²SCAN+rVV10 has a magnetic state that is 41 meV an atom lower, which isn't used.", "method": "Plane-wave PAW DFT. rev-vdW-DF2 made the structures and vibrations, from starts that learned potentials proposed, and r²SCAN+rVV10, optB88-vdW and RPBE are single points on those structures. optB88-vdW is close kin to rev-vdW-DF2, so their agreement shows little, and RPBE has no dispersion, so it binds large fragments too weakly. A star marks what is adsorbed. Each fragment is alone in its cell on a clean face, where a film that grows is crowded and rough. Energies are electronic, with no zero-point energy unless they say so. The slab is Al32Co32, with its lowest 32 atoms held, in a cell of 0.91 nm² by 25 Å, with a dipole correction. Its k-mesh is 2×2 shifted for structures and 3×3 shifted for energies, which are extrapolated from a Gaussian smearing of 0.2 eV. Each energy had a search for lower electronic states. rev-vdW-DF2's also tested for a magnet, and the other methods have spin only where it found one. Free molecules and solids were relaxed in rev-vdW-DF2 too, in cells and meshes of their own, and each method has one cutoff for them and the slab. Atoms count as bonded within 1.22 times the sum of their covalent radii plus 0.1 Å, and hollows of different stacking aren't told apart. Wavenumbers are with the slab held still, so by the reduced mass the stretch of a bond to one of its atoms is too low, by up to about half where that atom is much the lighter.", "search": "The learned potential PET-MAD relaxed 112 starts, which were made by docking it at random sites. It then tried 64 changes to the lowest. Another learned potential relaxed 144 more starts. DFT relaxed 5 of the proposed structures.", "known_errors": ["Against 9 binding energies of H, O and small molecules on Ru, Rh and Ir, derived from measurements, the mean absolute error was 0.33 eV (29% of the mean size) in rev-vdW-DF2, 0.49 (43%) in r²SCAN+rVV10, 0.33 (29%) in optB88-vdW and 0.29 (25%) in RPBE. In rev-vdW-DF2, all of them were too strong. RPBE's error is mostly that of NH₃ and two alkanes, which it binds too weakly or not at all. In rev-vdW-DF2, 7 differences between them of over 0.2 eV (0.61 on average) were 25% off, and 100% had the right sign. So rev-vdW-DF2 missed our pass mark (0.2 eV and 25%, with differences under 50% off and 85% right in sign). Trends between faces are barely tested. No measured case had a halogen, a precursor or a large ligand, or was on Mo or a compound.", "A random 75 early fragments were searched again, about three times as hard and from another seed. In rev-vdW-DF2 that found a state over 0.1 eV lower (3% of a mean formation energy) in 6 of them, by at most 0.8 eV. The larger ones among them had had about 50 to 65 starts on PET-MAD, where later ones have 112."], "first_starts_that_became_something_else_on_PET-MAD": {"CH3CH(C)CH3* + H*": 11, "cyclo[CH(CH3)CH2CH2]*": 3}, "formation_energy_eV": {"reaction": "4 CH4(g) → CH3CH(CH)CH3* + 4 H2(g)", "rev-vdW-DF2": 2.24, "r²SCAN+rVV10": 2.37, "optB88-vdW": 2.33, "RPBE": 3.58, "range": "1.34 eV, 51% of their mean size (0.13 eV without RPBE)", "signs": "agree"}, "in_rev-vdW-DF2": {"bonded": "C to 2 Al and 2 Co; H to 1 Co", "bonds_to_the_slab_Å": {"C1–Co(s)": [1.84, 1.92], "C1–Al(s)": [2.48, 2.5], "H2–Co(s)": [1.55]}, "own_bonds_Å": {"C1–H2": 1.3, "C1–C3": 1.52, "C3–C5": 1.54, "C3–C9": 1.54}, "bader_charge_e": -0.65, "bader_charges_e": {"C1": -0.74, "C3": 0.08, "C5": 0.01, "C9": 0.01}, "work_function_eV": {"clean": 5.0, "with_it": 4.26}, "d_band_centre_of_the_bonded_atoms_when_clean_eV": -0.72, "largest_move_of_a_slab_atom_Å": 0.18, "wavenumbers_cm-1": "47 54 81 163 212 242 256 345 397 438 495 590 830 905 930 937 1057 1068 1133 1167 1266 1282 1344 1365 1424 1432 1441 1449 1936 2921 2924 2947 2988 2991 3003 3007", "poses_and_their_eV_above_it_on_the_structures_mesh": [["C to 2 Al and 2 Co; H to 1 Co", 0.0], ["C to 1 Al and 2 Co; H to 1 Co", 0.05]], "structure_Å": "C1 0.00 0.00 1.26; H2 -0.75 -1.04 1.46; C3 0.21 0.28 2.75; H4 0.86 1.17 2.82; C5 -1.13 0.59 3.43; H6 -1.63 1.45 2.96; H7 -0.96 0.83 4.49; H8 -1.81 -0.27 3.38; C9 0.92 -0.90 3.43; H10 1.89 -1.11 2.96; H11 1.10 -0.67 4.49; H12 0.31 -1.81 3.37; Al(s) -1.76 1.22 -0.03; Al(s) 1.72 -1.24 -0.03; Co(s) 0.70 1.01 -0.11; Co(s) -0.80 -1.11 -0.09"}, "doubts": ["Some of these results are doubtful; see the notes after them."], "notes_on_the_results": {"doubts": ["In DFT 1 of its 5 starts didn't stay whole, and the lowest of those became CH3CH(C)CH3* + H*, so this minimum may be a high and short-lived one, whose energy is no guide to how strongly the face binds it."]}, "run_times": ["a search for a fragment's poses with the learned potential PET-MAD (76 atoms): 536 s on 16 vCPUs (AMD EPYC).", "relaxations with a learned potential, and not DFT (76 atoms): 17 s on one shared H100.", "rev-vdW-DF2 relaxation of a slab, 6 runs (64 to 76 atoms): 17 to 313 s each on 16 vCPUs (AMD EPYC, Intel Xeon).", "rev-vdW-DF2 single point on a slab, with a search for lower electronic states, 4 runs (64 to 76 atoms): 11 to 443 s each on 16 vCPUs (AMD EPYC).", "r²SCAN+rVV10 single point on a slab, with a search for lower electronic states, 2 runs (64 to 76 atoms): 66 to 82 s each on 16 vCPUs (AMD EPYC).", "optB88-vdW single point on a slab, with a search for lower electronic states, 2 runs (64 to 76 atoms): 23 to 36 s each on 16 vCPUs (AMD EPYC).", "RPBE single point on a slab, with a search for lower electronic states, 2 runs (64 to 76 atoms): 18 to 42 s each on 16 vCPUs (AMD EPYC).", "rev-vdW-DF2 force constants of an adsorbate by finite differences in the DFT code, 2 runs (76 atoms): 500 to 545 s each on 16 vCPUs (AMD EPYC, Intel Xeon)."]}